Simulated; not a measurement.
{"formula": "HfZrPd2Sn2", "space_group": "Pm", "property": "electric field gradients and quadrupole couplings", "method": {"name": "r²SCAN", "program": "dft", "known_error": "In our tests on 74 crystals, 83 quadrupole couplings of various elements lay typically 10% from the measured ones, and within 25% four times in five, though small ones can be far off."}, "notes": ["The gradients are for atoms at rest. Vzz is the tensor's principal value of largest size. A coupling is the size of eQVzz/h, for the isotope's tabulated quadrupole moment Q (Stone, IAEA, INDC(NDS)-0833, 2021). A site's number counts its element's sites in the structure's order.", "Spin–orbit coupling is left out, which can move the gradients at and beside Hf and Sn. In our tests it moved some heavy elements' by next to nothing, and Bi's in Bi₂Se₃ by over half.", "The remaining notes are on the crystal's structure and ground state.", "In an intermetallic compound, boride, carbide or silicide of a transition metal, the gap in r²SCAN can be too wide as well as too narrow."], "caution": "Some of these results are doubtful; see the notes after them.", "values": {"sites": {"Hf1": {"Vzz_1e21_V_per_m2": 0.115, "asymmetry": 0.91, "Vzz_axis": "towards a neighbouring Pd", "isotope": "177Hf", "quadrupole_coupling_size_MHz": 9.36, "highest_NQR_line_MHz": 1.83}, "Hf2": {"Vzz_1e21_V_per_m2": 0.6, "asymmetry": 0.2, "Vzz_axis": "at 47° to its shortest bond (to Pd)", "isotope": "177Hf", "quadrupole_coupling_size_MHz": 49.1, "highest_NQR_line_MHz": 10.5}, "Hf3": {"Vzz_1e21_V_per_m2": 0.28, "asymmetry": 0.18, "Vzz_axis": "at 47° to its shortest bond (to Pd)", "isotope": "177Hf", "quadrupole_coupling_size_MHz": 22.6, "highest_NQR_line_MHz": 4.84}, "Hf4": {"Vzz_1e21_V_per_m2": -0.28, "asymmetry": 0.59, "Vzz_axis": "at 61° to its shortest bond (to Pd)", "isotope": "177Hf", "quadrupole_coupling_size_MHz": 22.4, "highest_NQR_line_MHz": 4.63}, "Zr1": {"Vzz_1e21_V_per_m2": 0.124, "asymmetry": 0.9, "isotope": "91Zr", "quadrupole_coupling_size_MHz": 0.526, "highest_NQR_line_MHz": 0.141}, "Zr2": {"Vzz_1e21_V_per_m2": -0.058, "asymmetry": 0.04, "isotope": "91Zr", "quadrupole_coupling_size_MHz": 0.247, "highest_NQR_line_MHz": 0.074}, "Zr3": {"Vzz_1e21_V_per_m2": -0.24, "asymmetry": 0.42, "isotope": "91Zr", "quadrupole_coupling_size_MHz": 1.02, "highest_NQR_line_MHz": 0.295}, "Zr4": {"Vzz_1e21_V_per_m2": -0.115, "asymmetry": 0.41, "isotope": "91Zr", "quadrupole_coupling_size_MHz": 0.491, "highest_NQR_line_MHz": 0.143}, "Pd1": {"Vzz_1e21_V_per_m2": null}, "Pd2": {"Vzz_1e21_V_per_m2": null}, "Pd3": {"Vzz_1e21_V_per_m2": null}, "Pd4": {"Vzz_1e21_V_per_m2": null}, "Pd5": {"Vzz_1e21_V_per_m2": null}, "Pd6": {"Vzz_1e21_V_per_m2": null}, "Pd7": {"Vzz_1e21_V_per_m2": null}, "Pd8": {"Vzz_1e21_V_per_m2": null}, "Sn1": {"Vzz_1e21_V_per_m2": 1.34, "asymmetry": 0.13}, "Sn2": {"Vzz_1e21_V_per_m2": 1.05, "asymmetry": 0.38}, "Sn3": {"Vzz_1e21_V_per_m2": -0.85, "asymmetry": 0.66}, "Sn4": {"Vzz_1e21_V_per_m2": -0.93, "asymmetry": 0.22}, "Sn5": {"Vzz_1e21_V_per_m2": -0.98, "asymmetry": 0.07}, "Sn6": {"Vzz_1e21_V_per_m2": 0.76, "asymmetry": 0.9}, "Sn7": {"Vzz_1e21_V_per_m2": -1.04, "asymmetry": 0.52}, "Sn8": {"Vzz_1e21_V_per_m2": -1.35, "asymmetry": 0.02}}}, "structure": {"cell": {"a": 8.967, "b": 4.483, "c": 13.45, "beta": 109.47}, "sites": [["Hf", "1a", 0, 0, 0], ["Hf", "1a", 0.2501, 0, 0.5003], ["Hf", "1a", 0.4999, 0, 0], ["Hf", "1b", 0.1252, 0.5, 0.7503], ["Zr", "1a", 0.75, 0, 0.5003], ["Zr", "1b", 0.375, 0.5, 0.25], ["Zr", "1b", 0.6251, 0.5, 0.7503], ["Zr", "1b", 0.875, 0.5, 0.25], ["Pd", "1a", 0.1877, 0, 0.8751], ["Pd", "1a", 0.4364, 0, 0.3758], ["Pd", "1a", 0.6879, 0, 0.8764], ["Pd", "1a", 0.9392, 0, 0.3757], ["Pd", "1b", 0.062, 0.5, 0.1236], ["Pd", "1b", 0.3111, 0.5, 0.625], ["Pd", "1b", 0.5615, 0.5, 0.1237], ["Pd", "1b", 0.8144, 0.5, 0.6262], ["Sn", "1a", 0.1247, 0, 0.2495], ["Sn", "1a", 0.3745, 0, 0.7502], ["Sn", "1a", 0.6248, 0, 0.2498], ["Sn", "1a", 0.8761, 0, 0.751], ["Sn", "1b", 0.0008, 0.5, 0.5005], ["Sn", "1b", 0.2496, 0.5, 0.9993], ["Sn", "1b", 0.4997, 0.5, 0.5007], ["Sn", "1b", 0.75, 0.5, 0.0001]], "relaxed_in": "r²SCAN", "starting_structure": "a calculated one from the Open Quantum Materials Database"}, "ground_state": {"method": "r²SCAN", "program": "dft", "energy_above_hull_meV_per_atom": 0, "magnetic_order": "none"}, "notes_on_the_results": {"notes": ["In 10²¹ V/m², Vzz comes out as −0.1 (asymmetry 0.70) at Pd1, +0.43 (asymmetry 0.15) at Pd2, +0.48 (asymmetry 0.69) at Pd3, +0.47 (asymmetry 0.46) at Pd4, −0.52 (asymmetry 0.84) at Pd5, −0.36 (asymmetry 0.06) at Pd6, +0.56 (asymmetry 0.85) at Pd7 and +0.4 (asymmetry 0.19) at Pd8. That isn't given as a value, since it's what is left of large parts that cancel, on which our codes have disagreed.", "Where the asymmetry is near 1, Vzz's sign and axis say little."]}, "run_times": {"this_property": ["r²SCAN single point with electric field gradients (24 atoms, 72 k-points): 38 s on 16 vCPUs (AMD EPYC)."]}}